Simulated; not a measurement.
{"formula": "UPu2N4", "space_group": "Pbam", "property": "Bader charges", "method": {"name": "r²SCAN, with Bader's analysis of the density", "program": "our DFT code", "known_error": "In our tests on over 100 crystals, our DFT code's and VASP's mean charges of an element differed by 0.01 e in the median, and by about 0.3 e at most, in perchlorates, where our DFT code's match a calculation with all the electrons."}, "notes": ["A Bader charge is not an oxidation state: in a salt it's usually smaller, and in an alloy it also counts how the atoms share the space.", "Our own script averages the atoms' charges, and gives any maximum of the density on a bond between two like atoms of a non-metal or metalloid to those atoms.", "Electrons between the atoms, as in an electride, count as an atom's unless the density has a maximum there.", "The values leave out spin–orbit coupling.", "The remaining notes are on the crystal's structure and ground state.", "A partly filled 5f shell has several states in r²SCAN, and a calculation can end in one that is up to 0.1 eV per atom above the lowest, with another gap and another ranking of the magnetic orders. In our tests, r²SCAN's volumes for metals with moments on uranium, plutonium or americium ran from 6% too small to 15% too large. In our tests against measurement, r²SCAN bound U₂N₃ too strongly, by 0.12 to 0.15 eV per atom, though it had UN's formation energy right.", "The ground state's moments on uranium and plutonium are the spins alone, without the orbital moments that spin–orbit coupling brings. The real moments on uranium and plutonium, and their order, may be quite different, and in many such metals they vanish.", "r²SCAN can give a metal moments that are too large, or that the real one lacks, and can choose the wrong order."], "caution": "The crystal's structure or ground state is in some doubt; see the notes after the results.", "values": {"mean_charges_e": {"U": 2.46, "Pu": 1.86, "N": -1.55}, "mean_basin_volumes_Å3": {"U": 15.3, "Pu": 17.9, "N": 13.0}}, "structure": {"cell": {"a": 5.826, "b": 10.021, "c": 3.539}, "sites": [["U", "2a", 0, 0, 0], ["Pu", "4h", 0.0544, 0.3247, 0.5], ["N", "4g", 0.1474, 0.8071, 0], ["N", "4h", 0.2348, 0.0398, 0.5]], "relaxed_in": "r²SCAN", "starting_structure": "a calculated one from the Alexandria database"}, "ground_state": {"method": "r²SCAN", "program": "our DFT code", "energy_above_hull_meV_per_atom": 0, "magnetic_order": "ferromagnetic"}, "notes_on_the_results": {"notes": ["The remaining notes are on the crystal's structure and ground state.", "DFT can miss strong correlation in the 5f bands of uranium and plutonium, so the real states at the Fermi level may be quite different."]}, "run_times": {"this_property": ["Our DFT code, r²SCAN single point with Bader charges (14 atoms, 440 k-points, spin-polarised): 2.4 min on 16 vCPUs (Intel Xeon)."]}}